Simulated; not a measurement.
{"formula": "Y2SbSe", "space_group": "Pmmn", "property": "electric field gradients and quadrupole couplings", "method": {"name": "r²SCAN+rVV10", "program": "dft", "known_error": "In our tests on 74 crystals, 83 quadrupole couplings of various elements lay typically 10% from the measured ones, and within 25% four times in five, though small ones can be far off."}, "notes": ["The gradients are for atoms at rest. Vzz is the tensor's principal value of largest size. A coupling is the size of eQVzz/h, for the isotope's tabulated quadrupole moment Q (Stone, IAEA, INDC(NDS)-0833, 2021). A site's number counts its element's sites in the structure's order.", "Spin–orbit coupling is left out, which can move the gradients at and beside Sb. In our tests it moved some heavy elements' by next to nothing, and Bi's in Bi₂Se₃ by over half."], "caution": "Some of these results are doubtful; see the notes after them.", "values": {"sites": {"Y1": {"Vzz_1e21_V_per_m2": 4.76, "asymmetry": 0.09}, "Y2": {"Vzz_1e21_V_per_m2": -4.0, "asymmetry": 0.09}, "Sb": {"Vzz_1e21_V_per_m2": 0.98, "asymmetry": 0.72, "Vzz_axis": "along c", "isotope": "121Sb", "quadrupole_coupling_size_MHz": 12.9, "highest_NQR_line_MHz": 3.57}, "Se": {"Vzz_1e21_V_per_m2": -2.36, "asymmetry": 0.25}}}, "structure": {"origin_choice": 2, "cell": {"a": 4.219, "b": 5.986, "c": 8.43}, "sites": [["Y", "2a", 0.25, 0.25, 0.1169], ["Y", "2a", 0.25, 0.25, 0.6333], ["Sb", "2b", 0.25, 0.75, 0.6274], ["Se", "2b", 0.25, 0.75, 0.1217]], "relaxed_in": "r²SCAN+rVV10", "starting_structure": "a calculated one from the Alexandria database"}, "ground_state": {"method": "r²SCAN+rVV10", "program": "dft", "energy_above_hull_meV_per_atom": 9, "magnetic_order": "none"}, "notes_on_the_results": {"notes": ["At Sb, a coarser mesh of k-points changes the gradient by 12%.", "By Löwdin's projections, Sb's p orbital along the axis of Vzz holds 1.34 electrons, and the two across it 1.33 each on average. These counts move charge from anions to cations, so they compare only between sites with like neighbours, and to about 0.03 electron. In our tests an imbalance of under 0.2 electron followed the gradient poorly.", "At Y1, Y2 and Se, a coarser mesh of k-points may change the gradient by up to a quarter, or by 0.04 × 10²¹ V/m² where it is small."]}, "run_times": {"this_property": ["r²SCAN+rVV10 single point with electric field gradients, 2 runs (8 atoms): 12 s (880 k-points) and 21 s (1,820 k-points) on 16 vCPUs (AMD EPYC).", "r²SCAN+rVV10 single point (8 atoms, 420 k-points): 13 s on 16 vCPUs (AMD EPYC).", "Together these used 12 vCPU-minutes."]}}